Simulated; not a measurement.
{"formula": "LaGa2Bi", "space_group": "P4/mmm", "property": "orbital make-up of the electronic states", "method": {"name": "r²SCAN+rVV10, with Löwdin's projections of the states", "program": "our DFT code", "known_error": "In our tests on 61 crystals, our DFT code and VASP agreed within 0.05 eV on a centre and 1 point on a share nine times in ten, but another choice of orbitals often changes a share by 10 to 60% of itself, and typically moves a centre by 0.1 eV, or by 0.3 for an early metal's d and 0.7 for a metal's p."}, "notes": ["Our DFT code projects the states on free atoms' orbitals, made orthogonal by Löwdin's method, and our own script averages over energy, so counts and shares are approximate.", "A shell's centre is the mean energy of the middle 80% of its filled states, over all its element's atoms, and its marks are the means around their 10% and 90% points. Its count includes its share of the bonds, so a formally empty shell has one too.", "Energies are from the Fermi level, and states are counted down to −12 eV, or −17 for La 5d, Ga 4s, Ga 4p, Bi 6s and Bi 6p. A shell may have gaps between its marks, so its centre is a mean and needn't be a level. Weight in a distant band can pull a mark far out, and the centre too.", "Densities of states are of both spins, and are converged to about 5%, except beside narrow peaks and in dips. Those at the Fermi level are averaged over about 0.1 eV, so beside a steep edge they take in its tail.", "The rest of the states lies in shells that aren't named, such as most elements' outer s, or in no orbital, as between the atoms. Most metals' empty p shells aren't projected on, so their neighbours' counts and shares take in part of that weight.", "The d shell of La is wide enough to take in part of the neighbours' states, so its weight in the filled states and at the Fermi level can be too high.", "The f shell of La is empty in the free atom, so its count is mixed in from other states, and its weight in the filled states and at the Fermi level depends much on the projection.", "These states are calculated without spin–orbit coupling, which would split Bi 6p."], "structure": {"cell": {"a": 4.702, "c": 4.489}, "sites": [["La", "1a", 0, 0, 0], ["Ga", "2e", 0, 0.5, 0.5], ["Bi", "1c", 0.5, 0.5, 0]], "relaxed_in": "r²SCAN+rVV10", "starting_structure": "a calculated one from the Alexandria database"}, "values": {"filled_shells": {"La 5d": {"electrons_per_atom": 2.4, "centre_eV": -2.68, "lower_mark_eV": -7.4, "upper_mark_eV": -0.5}, "La 4f": {"electrons_per_atom": 0.2, "centre_eV": -1.35, "lower_mark_eV": -4.5, "upper_mark_eV": -0.2}, "Ga 4s": {"electrons_per_atom": 1.4, "centre_eV": -5.48, "lower_mark_eV": -7.2, "upper_mark_eV": -1.5}, "Ga 4p": {"electrons_per_atom": 1.7, "centre_eV": -2.51, "lower_mark_eV": null, "upper_mark_eV": -0.5}, "Bi 6s": {"electrons_per_atom": 1.6, "centre_eV": -10.97, "lower_mark_eV": -11.7, "upper_mark_eV": -6.3}, "Bi 6p": {"electrons_per_atom": 3.0, "centre_eV": -2.83, "lower_mark_eV": -6.4, "upper_mark_eV": -0.8}}, "states_at_the_fermi_level_per_eV_per_atom": 0.31, "mean_states_per_eV_per_atom_in_ranges_from_the_fermi_level": {"−1.5 to 0 eV": 0.53, "−0.3 to 0 eV": 0.39, "0 to 0.3 eV": 0.31, "0 to 1.5 eV": 0.54}, "shares_at_the_fermi_level_percent": {"Ga 4p": 38, "La 5d": 24, "Bi 6p": 16, "La 4f": 8, "Ga 4s": 8, "Bi 6s": 2, "the rest": 4}, "states_at_the_fermi_level_per_eV_per_atom_of_its_element": {"La 5d": 0.3, "La 4f": 0.098, "Ga 4s": 0.048, "Ga 4p": 0.23, "Bi 6s": 0.026, "Bi 6p": 0.2}}, "ground_state": {"method": "r²SCAN+rVV10", "program": "our DFT code", "energy_above_hull_meV_per_atom": 152, "magnetic_order": "none"}, "notes_on_the_results": {"notes": ["Part of Ga 4p lies far down, among the s bands, which pull its lower mark down to −8.3 eV, so that isn't given as a value.", "Within 1.5 eV of the Fermi level the density of states, per eV and atom and averaged over about 0.1 eV, is highest (0.79) at +1.25 eV. Within 1.5 eV of the Fermi level it is lowest (0.29) at +0.05 eV."]}, "run_times": {"this_property": ["Our DFT code, r²SCAN+rVV10 single point with density of states (4 atoms, 8×8×8 k-mesh, 2,940-point k-mesh for the density of states): 28 s on 4 vCPUs (AMD EPYC)."]}}